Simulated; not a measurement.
{"formula": "K3Mn2Br2Cl5", "space_group": "I4/mmm", "property": "band gap", "method": {"name": "HSE06, without phonons or spin–orbit coupling", "program": "dft"}, "notes": ["Whether the gap is direct is judged in the zone of the magnetic cell, which is twice as large as the crystal's primitive cell and folds its bands.", "Excitations within a partly filled d shell can absorb light far below this gap.", "The remaining notes are on the crystal's structure and ground state.", "r²SCAN+U+rVV10 can choose the wrong magnetic order, or give one to a crystal that really has none."], "structure": {"cell": {"a": 5, "c": 26.143}, "sites": [["K", "2a", 0, 0, 0], ["K", "4e", 0, 0, 0.1773], ["Mn", "4e", 0, 0, 0.4025], ["Br", "4e", 0, 0, 0.3015], ["Cl", "2b", 0, 0, 0.5], ["Cl", "8g", 0, 0.5, 0.0934]], "relaxed_in": "r²SCAN+U+rVV10 (U = 1.7 eV on Mn)", "starting_structure": "a calculated one from the Alexandria database"}, "values": {"band_gap_eV": 5.24, "gap_type": "indirect", "least_direct_gap_eV": 5.44, "sizes_of_the_largest_moments_within_atomic_spheres_μB": {"Mn": 4.44}}, "ground_state": {"method": "r²SCAN+U+rVV10", "program": "dft", "energy_above_hull_meV_per_atom": 8, "band_gap_eV": 4.54, "magnetic_order": "antiferromagnetic"}, "notes_on_the_results": {"on_the_method": {"known_error": "We have no test on such salts of divalent manganese, and in our tests on ten ionic halides without moments, to which it gave 4 to 6 eV, HSE06 was 1.1 to 2.6 eV narrower than the measured band gap."}}, "run_times": {"this_property": ["HSE06 single point with band energies (24 atoms, 15 k-points, bands at 9 k-points, spin-polarised): 50 s on 32 vCPUs (Intel Xeon)."]}}